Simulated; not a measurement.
{"formula": "LaAg3S3", "space_group": "R-3", "property": "electronic permittivity and Born charges", "method": {"name": "HSE06 perturbation theory, with the ions held, on the structure from r²SCAN", "program": "dft", "known_error": "In our tests of HSE06 on 19 crystals without moments, the electronic permittivity was typically 2% from the measured one, and at worst 35% too low."}, "notes": ["The indices and the reflectance, at normal incidence, hold well below the gap and above the vibrations, and the polarisability is by Clausius and Mossotti's relation. A single permittivity is a mean over directions, and the single index and the reflectance follow from the mean electronic permittivity. The principal indices are listed lowest first, and the birefringence is their spread.", "Tensors have x along a and y in the plane of a and b, and a Born tensor is that of the atom at its site's listed position, with a row for each direction of the field.", "The structure's stability wasn't tested in HSE06.", "The remaining notes are on the crystal's structure and ground state.", "r²SCAN puts Cu's and Ag's filled d levels too high, so such a compound's gap is typically 0.6 to 1.1 eV too narrow, and can close."], "caution": "Some of these results are doubtful; see the notes after them.", "structure": {"cell": {"a": 7.349, "c": 20.6}, "sites": [["Ag", "18f", 0.0022, 0.3215, 0.1234], ["La", "6c", 0, 0, 0.3337], ["S", "18f", 0.0016, 0.348, 0.9212]], "relaxed_in": "r²SCAN", "starting_structure": "a calculated one from the Alexandria database"}, "values": {"electronic_permittivity": 6.42, "refractive_index": 2.53, "principal_refractive_indices": [2.51, 2.51, 2.579], "birefringence": 0.069, "reflectance_below_the_gap": 0.188, "electronic_polarisability_Å3_per_formula_unit": 24.7, "electronic_permittivity_tensor": [[6.3, 0, 0], [0, 6.3, 0], [0, 0, 6.65]], "born_charges_e": [{"site": "Ag", "mean": 1.08, "tensor": [[1.18, 0.1, 0.06], [0.09, 1.04, 0.08], [-0.02, 0.14, 1.02]]}, {"site": "La", "mean": 4.37, "tensor": [[4.16, -0.01, 0], [0.01, 4.16, 0], [0, 0, 4.8]]}, {"site": "S", "mean": -2.54, "tensor": [[-2.8, -0.44, 0.3], [-0.44, -2.19, -0.49], [0.39, -0.64, -2.62]]}]}, "ground_state": {"method": "r²SCAN", "program": "dft", "energy_above_hull_meV_per_atom": 37, "magnetic_order": "none"}, "notes_on_the_results": {"notes": ["Those differ slightly, which adds to the error of any difference between the runs, and can by itself fail a check.", "The field's first k-mesh was too coarse, so HSE06's response is from a finer one."]}, "run_times": {"this_property": ["HSE06 single point (14 atoms, 16 k-points): 15 s on 16 vCPUs (AMD EPYC).", "HSE06 DFPT permittivity and Born charges with their ground state (14 atoms, 16 k-points): 11 min on 16 vCPUs (AMD EPYC).", "r²SCAN DFPT permittivity and Born charges with their ground state (14 atoms, 16 k-points): 54 s on 16 vCPUs (AMD EPYC).", "r²SCAN DFPT permittivity and Born charges with their ground state (14 atoms, 4×4×4 k-mesh, further k-points of its own for the field's response): 61 s on 16 vCPUs (AMD EPYC).", "HSE06 DFPT permittivity and Born charges with their ground state (14 atoms, 4×4×4 k-mesh, further k-points of its own for the field's response): 3.0 min on 32 vCPUs (AMD EPYC).", "Together these used 5.2 vCPU-hours."]}}